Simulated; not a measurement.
{"formula": "PbTiO3", "space_group": "P2/c", "property": "effective masses", "method": {"name": "r²SCAN without spin–orbit coupling or phonons, as the bare bands' conductivity masses, averaged over each edge's carriers at 300 K", "program": "The DFT code and BoltzTraP2 26.3.1", "known_error": "Without spin–orbit coupling, masses in compounds of Tl, Pb, Bi, Po or At can be far off, and in our tests on two lead chalcogenides were about four times the measured ones or more."}, "notes": ["A carrier's mass is the harmonic mean over directions.", "The distance to the next band is the least at one k-point, among the states within 0.1 eV of the edge.", "Spin–orbit coupling on its heavy atoms can change the masses markedly.", "Coordinates of k are in the reciprocal axes of the conventional cell.", "The remaining notes are on the crystal's structure and ground state.", "In a wide-gap oxide of Ti, V, Nb, Ta, Mo or W, the gap in r²SCAN is typically 0 to 15% below the measured edge of absorption, by our tests.", "With spin–orbit coupling a gap in r²SCAN is usually too narrow, so it needn't be nearer the real one than the gap without."], "caution": "The crystal's structure or ground state is in some doubt; see the notes after the results.", "values": {"electron_mass_mₑ": 1.2, "electron_masses_by_direction_mₑ": {"at 2° from c": 0.69, "at 2° from the normal to the bc plane": 1.8, "along b": 1.9}, "electron_density_of_states_mass_mₑ": 1.4, "effective_density_of_conduction_states_at_300_K_per_cm3": 4.3e+19, "conduction_bottom_at": "zone-boundary point k = (0.5, 0, 0)", "distance_to_the_next_conduction_band_eV": 0.29, "hole_mass_mₑ": 1.2, "hole_masses_by_direction_mₑ": {"at 10° from the normal to the bc plane": 0.59, "along b": 2.2, "at 10° from c": 2.3}, "hole_density_of_states_mass_mₑ": 1.4, "effective_density_of_valence_states_at_300_K_per_cm3": 4.3e+19, "valence_top_at": "zone-boundary point k = (0.5, 0.5, 0)", "distance_to_the_next_valence_band_eV": 0.88}, "structure": {"cell": {"a": 5.68, "b": 5.169, "c": 6.022, "beta": 105.38}, "sites": [["Pb", "2e", 0, 0.2089, 0.25], ["Ti", "2f", 0.5, 0.706, 0.25], ["O", "2b", 0.5, 0.5, 0], ["O", "4g", 0.2293, 0.1032, 0.6521]], "relaxed_in": "r²SCAN", "starting_structure": "a calculated one from the Alexandria database"}, "ground_state": {"method": "r²SCAN", "program": "dft", "energy_above_hull_meV_per_atom": 52, "magnetic_order": "none"}, "notes_on_the_results": {"notes": ["The remaining notes are on the crystal's structure and ground state.", "The crystal's relaxation began in space group C2/c with 20 atoms in the primitive cell, and ended within 0.03 Å of the higher symmetry of space group P2/c.", "The crystal lies 52 meV per atom above another structure of this formula, a measured one (COD 2107521) in space group P4mm."]}, "run_times": {"this_property": ["r²SCAN single point with band energies (10 atoms, 60 k-points, bands at 102 k-points): 17 s on 4 vCPUs (AMD EPYC).", "r²SCAN single point with band energies, 4 runs (10 atoms, 60 k-points): from 8 s (bands at 256 k-points) to 11 s (bands at 320 k-points) on 16 vCPUs (AMD EPYC), summing to 39 s.", "BoltzTraP2, band interpolation and Boltzmann transport (10 atoms, 3 bands, 617 irreducible k-points): 8 s on 4 vCPUs (AMD EPYC).", "Together these used 12 vCPU-minutes."]}}